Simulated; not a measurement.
{"formula": "Ni1.5Zn1.5V2O8", "space_group": "Cmce", "property": "random alloy", "of": {"alloy": "(Ni1-xZnx)3V2O8", "x": 0.5}, "method": {"name": "r²SCAN+U (U = 2.4 eV on Ni and 1 eV on V) on a special quasirandom cell of 78 atoms, at 0 K and without the entropy of mixing; the gap is HSE06's without spin–orbit coupling, from that cell's highest filled level to its lowest empty one", "program": "The DFT code, and icet 4.0 for the arrangement", "known_error": "In our tests on 44 magnetic insulators of 3d metals, HSE06 missed the measured gap, mostly an edge of absorption, by 0.7 eV on average, and was usually too wide."}, "notes": ["The gap is that of one small arrangement, whose outermost levels may lie on a few atoms, so it can differ in a larger cell.", "r²SCAN+U can choose the wrong magnetic order for an end member, or give one to a crystal that really has none.", "The distances are means over each shared site's 6 nearest atoms.", "Ni is spread evenly over 2 kinds of site, though real atoms may prefer one.", "The formation energy is relative to Ni's fitted energy, hcp Zn, V's fitted energy and O₂'s fitted energy."], "structure": {"cell": {"a": 5.979, "b": 11.468, "c": 8.25}, "sites": [[{"Ni": 0.5, "Zn": 0.5}, "4a", 0, 0, 0], [{"Ni": 0.5, "Zn": 0.5}, "8e", 0.25, 0.1328, 0.25], ["V", "8f", 0, 0.1233, 0.6194], ["O", "8f", 0, -0.0004, 0.2459], ["O", "8f", 0, 0.2495, 0.2288], ["O", "16g", 0.2314, 0.1185, 0.5002]], "relaxed_in": "r²SCAN+U", "starting_structure": "one between the relaxed Ni3V2O8 and Zn3V2O8, both begun in the structure of Ni3V2O8, which is a measured one from the Crystallography Open Database"}, "values": {"band_gap_eV": 4.12, "mixing_energy_meV_per_atom": 0.5, "interaction_parameter_eV_per_shared_site": 0.009, "formation_energy_eV_per_atom": -1.99, "net_spin_moment_μB_per_atom": null, "mean_sizes_of_spin_moments_in_atomic_spheres_μB": {"Ni": 1.68}, "density_g_per_cm3": 4.88, "volume_Å3_per_atom": 10.88, "volume_above_vegards_law_percent": -0.1, "mean_nearest_neighbour_distances_Å": {"Ni–O": 2.06, "Zn–O": 2.09}}, "ground_state": {"method": "r²SCAN+U", "program": "dft", "energy_above_hull_meV_per_atom": 1}, "notes_on_the_results": {"notes": ["The cell's spins were started in the ferrimagnetic order that was found for Ni3V2O8. No other start was tried, so a lower state may exist, and a real alloy's spins may be disordered. The mixing energy is taken from each end member's own lowest state, which for Zn3V2O8 has no moments.", "The cell's net moment of 0.08 μB per atom doesn't count as a value, since it depends on how this one arrangement shares the atoms between the two directions of spin.", "The structure is the supercell's average, in Ni3V2O8's symmetry, and the atoms lie up to 0.04 Å from its sites. A learned potential took the relaxation's first steps, and DFT finished it."]}, "run_times": {"this_property": ["The learned potential PET-OMat, first guess at the structure, which DFT may not use, 2 runs (26 atoms): 10 s each on 4 vCPUs.", "r²SCAN+U single point, 11 runs (26 atoms): from 9 s (45 k-points, light settings) to 3.4 min (160 k-points, spin-polarised) on 4 vCPUs, summing to 8.0 min.", "r²SCAN+U single point, 15 runs (spin-polarised, light settings): from 10 s (26 atoms, 45 k-points) to 37 s (52 atoms, 24 k-points) on 16 vCPUs, summing to 5.0 min.", "r²SCAN+U relaxation (26 atoms, 45 k-points, spin-polarised, 6 steps): 1.9 min on 4 vCPUs (AMD EPYC 7R43).", "r²SCAN+U single point with band energies (26 atoms, 160 k-points, bands at 64 k-points, spin-polarised): 2.6 min on 4 vCPUs (Intel Xeon Platinum 8259CL).", "r²SCAN+U single point with band energies, 2 runs (26 atoms, 160 k-points, spin-polarised): 17 s (bands at 27 k-points) and 31 s (bands at 17 k-points) on 16 vCPUs.", "r²SCAN+U single point (26 atoms, 45 k-points, spin-polarised): 19 s on 4 vCPUs (AMD EPYC).", "r²SCAN+U single point, 2 runs: 36 s (26 atoms, 144 k-points) and 5.3 min (78 atoms, 48 k-points, spin-polarised) on 16 vCPUs (Intel Xeon).", "r²SCAN+U relaxation, 2 runs: 14 s (26 atoms, 45 k-points, 6 steps) and 5.0 min (78 atoms, 3×3×3 k-mesh, spin-polarised, 5 steps) on 16 vCPUs (Intel Xeon).", "r²SCAN+U single point with band energies, 5 runs: from 9 s (26 atoms, 144 k-points, bands at 20 k-points) to 8.7 min (78 atoms, 48 k-points, bands at 38 k-points, spin-polarised) on 16 vCPUs, summing to 17 min.", "The learned potential PET-OMat, relaxations of the shaken end members, with the choice of their supercell (78 atoms): 34 s on 4 vCPUs (Intel Xeon).", "icet and the learned potential PET-OMat, search for a special quasirandom structure, and its relaxation to start DFT from (78 atoms): 32 s on 4 vCPUs (Intel Xeon).", "HSE06 single point with band energies (78 atoms, 8 k-points, bands at 3 k-points, spin-polarised): 3.9 min on 32 vCPUs (Intel Xeon).", "Together these used 12 vCPU-hours.", "Its runs, timed or not, include those on its pure end members."]}}